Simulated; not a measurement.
{"formula": "Al2Mo3O12", "space_group": "P2_1/c", "property": "permittivity and refractive index", "units": {}, "notes": ["The starting structure is a measured one from the Crystallography Open Database, with 136 atoms in the primitive cell.", "The ground states with a U are in PBE+U (U = 4.38 eV on Mo).", "A method without structure_from relaxed the crystal itself. Its time sums all of its runs on this crystal, with any search of magnetic orders. A method with structure_from starts from that ground state, whose runs its time leaves out, and so does one with relaxed_again_from, which then relaxes the crystal by its own method. Runs on elements and free atoms, which many crystals share, are mostly left out too. Machines differ, so like runs' times can differ severalfold. K-points are counted before symmetry."], "caution": "Some of these results are doubtful; see the notes after them.", "calculated": {"the local density approximation": [{"method": "LDA", "program": "dft", "structure_from": "LDA", "calculation": "the dielectric response", "qualified_as": {"refractive index": "of the electrons alone, at long wavelengths", "birefringence": "of the electrons alone, at long wavelengths; in size"}, "values": {"static permittivity": 6.72, "electronic permittivity": 3.3, "refractive index": 1.82, "birefringence": 0.0236}, "details": {"static permittivity": "a mean over directions, with 6.62 along a, 6.84 across it in the plane of a and b, and 6.69 normal to that of the calculated P2_1/c cell", "electronic permittivity": "a mean over directions, with 3.29 along a, 3.3 across it in the plane of a and b, and 3.31 normal to that of the calculated P2_1/c cell", "refractive index": "a mean over directions, with 1.81 along a, 1.82 across it in the plane of a and b, and 1.82 normal to that of the calculated P2_1/c cell"}, "vCPU_hours": 24, "longest_run": "LDA DFPT Γ-point phonons, permittivity and Born charges with their ground state (136 atoms, 9 k-points, further k-points of its own for the field's response): 90 min on 16 vCPUs (Intel Xeon)"}], "GGAs": [{"method": "BLYP", "program": "dft", "structure_from": "BLYP", "calculation": "the dielectric response", "qualified_as": {"refractive index": "of the electrons alone, at long wavelengths", "birefringence": "of the electrons alone, at long wavelengths; in size"}, "values": {"static permittivity": 7.17, "electronic permittivity": 3.08, "refractive index": 1.76, "birefringence": 0.023}, "details": {"static permittivity": "a mean over directions, with 6.97 along a, 7.31 along b and 7.22 along c of the calculated Pbcn cell", "electronic permittivity": "a mean over directions, with 3.04 along a, 3.12 along b and 3.08 along c of the calculated Pbcn cell", "refractive index": "a mean over directions, with 1.74 along a, 1.77 along b and 1.76 along c of the calculated Pbcn cell"}, "vCPU_hours": 1.4, "longest_run": "BLYP DFPT Γ-point phonons, permittivity and Born charges with their ground state (68 atoms, 8 k-points, further k-points of its own for the field's response): 5.4 min on 16 vCPUs (AMD EPYC)"}, {"method": "PBE", "program": "dft", "structure_from": "PBE", "calculation": "the dielectric response", "qualified_as": {"refractive index": "of the electrons alone, at long wavelengths", "birefringence": "of the electrons alone, at long wavelengths; in size"}, "values": {"static permittivity": 7.0, "electronic permittivity": 3.12, "refractive index": 1.77, "birefringence": 0.0235}, "details": {"static permittivity": "a mean over directions, with 6.76 along a, 7.14 along b and 7.09 along c of the calculated Pbcn cell", "electronic permittivity": "a mean over directions, with 3.08 along a, 3.16 along b and 3.12 along c of the calculated Pbcn cell", "refractive index": "a mean over directions, with 1.75 along a, 1.78 along b and 1.77 along c of the calculated Pbcn cell"}, "vCPU_hours": 14, "longest_run": "PBE DFPT Γ-point phonons, permittivity and Born charges with their ground state (68 atoms, 8 k-points): 53 min on 16 vCPUs (Intel Xeon)"}, {"method": "PBEsol", "program": "dft", "structure_from": "PBEsol", "calculation": "the dielectric response", "qualified_as": {"refractive index": "of the electrons alone, at long wavelengths", "birefringence": "of the electrons alone, at long wavelengths; in size"}, "values": {"static permittivity": 6.74, "electronic permittivity": 3.18, "refractive index": 1.78, "birefringence": 0.0235}, "details": {"static permittivity": "a mean over directions, with 6.46 along a, 6.88 along b and 6.87 along c of the calculated Pbcn cell", "electronic permittivity": "a mean over directions, with 3.13 along a, 3.22 along b and 3.18 along c of the calculated Pbcn cell", "refractive index": "a mean over directions, with 1.77 along a, 1.79 along b and 1.78 along c of the calculated Pbcn cell"}, "vCPU_hours": 1.7, "longest_run": "PBEsol DFPT Γ-point phonons, permittivity and Born charges with their ground state (68 atoms, 8 k-points, further k-points of its own for the field's response): 6.2 min on 16 vCPUs (Intel Xeon)"}, {"method": "revPBE", "program": "dft", "structure_from": "revPBE", "calculation": "the dielectric response", "qualified_as": {"refractive index": "of the electrons alone, at long wavelengths", "birefringence": "of the electrons alone, at long wavelengths; in size"}, "values": {"static permittivity": 7.24, "electronic permittivity": 3.07, "refractive index": 1.75, "birefringence": 0.023}, "details": {"static permittivity": "a mean over directions, with 7.04 along a, 7.39 along b and 7.29 along c of the calculated Pbcn cell", "electronic permittivity": "a mean over directions, with 3.03 along a, 3.11 along b and 3.08 along c of the calculated Pbcn cell", "refractive index": "a mean over directions, with 1.74 along a, 1.76 along b and 1.75 along c of the calculated Pbcn cell"}, "vCPU_hours": 2.2, "longest_run": "revPBE DFPT Γ-point phonons, permittivity and Born charges with their ground state (68 atoms, 8 k-points, further k-points of its own for the field's response): 8.1 min on 16 vCPUs (Intel Xeon)"}, {"method": "RPBE", "program": "dft", "structure_from": "RPBE", "calculation": "the dielectric response", "qualified_as": {"refractive index": "of the electrons alone, at long wavelengths", "birefringence": "of the electrons alone, at long wavelengths; in size"}, "values": {"static permittivity": 7.33, "electronic permittivity": 3.07, "refractive index": 1.75, "birefringence": 0.023}, "details": {"static permittivity": "a mean over directions, with 7.13 along a, 7.49 along b and 7.37 along c of the calculated Pbcn cell", "electronic permittivity": "a mean over directions, with 3.03 along a, 3.11 along b and 3.07 along c of the calculated Pbcn cell", "refractive index": "a mean over directions, with 1.74 along a, 1.76 along b and 1.75 along c of the calculated Pbcn cell"}, "vCPU_hours": 1.1, "longest_run": "RPBE DFPT Γ-point phonons, permittivity and Born charges with their ground state (68 atoms, 8 k-points, further k-points of its own for the field's response): 4.0 min on 16 vCPUs (AMD EPYC)"}], "GGAs with dispersion forces": [{"method": "PBE+D3", "program": "The DFT code and perhaps", "structure_from": "PBE+D3", "calculation": "the dielectric response", "qualified_as": {"refractive index": "of the electrons alone, at long wavelengths", "birefringence": "of the electrons alone, at long wavelengths; in size"}, "caution": "Some of these results are doubtful; see the notes after them.", "values": {"electronic permittivity": 3.25, "refractive index": 1.8, "birefringence": 0.0243}, "details": {"electronic permittivity": "a mean over directions, with 3.24 along a, 3.25 across it in the plane of a and b, and 3.26 normal to that of the calculated P2_1/c cell", "refractive index": "a mean over directions, with 1.8 along a, 1.8 across it in the plane of a and b, and 1.81 normal to that of the calculated P2_1/c cell"}, "vCPU_hours": 339, "longest_run": "PBE+D3 DFPT Γ-point phonons, permittivity and Born charges with their ground state, unfinished (136 atoms, 9 k-points): 20 h on 16 vCPUs (AMD EPYC)"}, {"method": "revPBE+D3", "program": "dft", "structure_from": "revPBE+D3", "calculation": "the dielectric response", "qualified_as": {"refractive index": "of the electrons alone, at long wavelengths", "birefringence": "of the electrons alone, at long wavelengths; in size"}, "caution": "Some of these results are doubtful; see the notes after them.", "values": {"static permittivity": 7.2, "electronic permittivity": 3.28, "refractive index": 1.81, "birefringence": 0.0243}, "details": {"static permittivity": "a mean over directions, with 7.12 along a, 7.32 across it in the plane of a and b, and 7.16 normal to that of the calculated P2_1/c cell", "electronic permittivity": "a mean over directions, with 3.28 along a, 3.28 across it in the plane of a and b, and 3.3 normal to that of the calculated P2_1/c cell", "refractive index": "a mean over directions, with 1.81 along a, 1.81 across it in the plane of a and b, and 1.82 normal to that of the calculated P2_1/c cell"}, "vCPU_hours": 18, "longest_run": "revPBE+D3 DFPT Γ-point phonons, permittivity and Born charges with their ground state (136 atoms, 9 k-points, further k-points of its own for the field's response): 68 min on 16 vCPUs (Intel Xeon)"}], "meta-GGAs": [{"method": "r²SCAN", "program": "dft", "structure_from": "r²SCAN", "calculation": "the dielectric response", "qualified_as": {"refractive index": "of the electrons alone, at long wavelengths", "birefringence": "of the electrons alone, at long wavelengths; in size"}, "values": {"static permittivity": 6.69, "electronic permittivity": 3.08, "refractive index": 1.75, "birefringence": 0.0213}, "details": {"static permittivity": "a mean over directions, with 6.6 along a, 6.79 across it in the plane of a and b, and 6.68 normal to that of the calculated P2_1/c cell", "electronic permittivity": "a mean over directions, with 3.07 along a, 3.08 across it in the plane of a and b, and 3.09 normal to that of the calculated P2_1/c cell", "refractive index": "a mean over directions, with 1.75 along a, 1.76 across it in the plane of a and b, and 1.76 normal to that of the calculated P2_1/c cell"}, "vCPU_hours": 20, "longest_run": "r²SCAN DFPT Γ-point phonons, permittivity and Born charges with their ground state (136 atoms, 9 k-points, further k-points of its own for the field's response): 75 min on 16 vCPUs (AMD EPYC)"}, {"method": "r²SCAN", "program": "dft", "structure_from": "r²SCAN+rVV10", "calculation": "the dielectric response", "qualified_as": {"refractive index": "of the electrons alone, at long wavelengths", "birefringence": "of the electrons alone, at long wavelengths; in size"}, "values": {"electronic permittivity": 3.15, "refractive index": 1.78, "birefringence": 0.0213}, "details": {"electronic permittivity": "a mean over directions, with 3.15 along a, 3.15 across it in the plane of a and b, and 3.16 normal to that of the calculated P2_1/c cell", "refractive index": "a mean over directions, with 1.77 along a, 1.78 across it in the plane of a and b, and 1.78 normal to that of the calculated P2_1/c cell"}, "vCPU_hours": 71, "longest_run": "r²SCAN+rVV10 finite-difference Γ-point phonons with their ground state (136 atoms, 9 k-points): 4.4 h on 16 vCPUs (Intel Xeon)", "time_is_shared_with": ["r²SCAN+rVV10"]}, {"method": "r²SCAN", "program": "dft", "structure_from": "r²SCAN+D4", "calculation": "the dielectric response", "qualified_as": {"refractive index": "of the electrons alone, at long wavelengths", "birefringence": "of the electrons alone, at long wavelengths; in size"}, "values": {"electronic permittivity": 3.1, "refractive index": 1.76, "birefringence": 0.0216}, "details": {"electronic permittivity": "a mean over directions, with 3.08 along a, 3.1 across it in the plane of a and b, and 3.1 normal to that of the calculated P2_1/c cell"}, "vCPU_hours": 177, "longest_run": "r²SCAN+D4 finite-difference Γ-point phonons with their ground state (136 atoms, 9 k-points): 11 h on 16 vCPUs (Intel Xeon)", "time_is_shared_with": ["r²SCAN+D4"]}, {"method": "r²SCAN+D3", "program": "dft", "structure_from": "r²SCAN+D3", "calculation": "the dielectric response", "qualified_as": {"refractive index": "of the electrons alone, at long wavelengths", "birefringence": "of the electrons alone, at long wavelengths; in size"}, "caution": "Some of these results are doubtful; see the notes after them.", "values": {"static permittivity": 6.75, "electronic permittivity": 3.14, "refractive index": 1.77, "birefringence": 0.0213}, "details": {"static permittivity": "a mean over directions, with 6.68 along a, 6.85 across it in the plane of a and b, and 6.73 normal to that of the calculated P2_1/c cell", "electronic permittivity": "a mean over directions, with 3.13 along a, 3.14 across it in the plane of a and b, and 3.15 normal to that of the calculated P2_1/c cell"}, "vCPU_hours": 17, "longest_run": "r²SCAN+D3 DFPT Γ-point phonons, permittivity and Born charges with their ground state (136 atoms, 9 k-points, further k-points of its own for the field's response): 64 min on 16 vCPUs (AMD EPYC)"}, {"method": "r²SCAN+D4", "program": "dft", "structure_from": "r²SCAN+D4", "calculation": "the dielectric response", "values": {"static permittivity": 6.69}, "details": {"static permittivity": "a mean over directions, with 6.59 along a, 6.81 across it in the plane of a and b, and 6.68 normal to that of the calculated P2_1/c cell"}, "vCPU_hours": 177, "longest_run": "r²SCAN+D4 finite-difference Γ-point phonons with their ground state (136 atoms, 9 k-points): 11 h on 16 vCPUs (Intel Xeon)", "time_is_shared_with": ["r²SCAN"]}, {"method": "r²SCAN+rVV10", "program": "dft", "structure_from": "r²SCAN+rVV10", "calculation": "the dielectric response", "values": {"static permittivity": 6.79}, "details": {"static permittivity": "a mean over directions, with 6.72 along a, 6.88 across it in the plane of a and b, and 6.76 normal to that of the calculated P2_1/c cell"}, "vCPU_hours": 71, "longest_run": "r²SCAN+rVV10 finite-difference Γ-point phonons with their ground state (136 atoms, 9 k-points): 4.4 h on 16 vCPUs (Intel Xeon)", "time_is_shared_with": ["r²SCAN"]}], "functionals with a Hubbard U": [{"method": "PBE+U", "program": "dft", "structure_from": "PBE+U", "calculation": "the dielectric response", "qualified_as": {"refractive index": "of the electrons alone, at long wavelengths", "birefringence": "of the electrons alone, at long wavelengths; in size"}, "values": {"static permittivity": 7.05, "electronic permittivity": 3.13, "refractive index": 1.77, "birefringence": 0.0233}, "details": {"static permittivity": "a mean over directions, with 6.82 along a, 7.2 along b and 7.14 along c of the calculated Pbcn cell", "electronic permittivity": "a mean over directions, with 3.09 along a, 3.17 along b and 3.13 along c of the calculated Pbcn cell", "refractive index": "a mean over directions, with 1.76 along a, 1.78 along b and 1.77 along c of the calculated Pbcn cell"}, "vCPU_hours": 11, "longest_run": "PBE+U DFPT Γ-point phonons, permittivity and Born charges with their ground state (68 atoms, 8 k-points): 40 min on 16 vCPUs (AMD EPYC)"}], "hybrid functionals": [{"method": "HSE06", "program": "dft", "structure_from": "HSE06", "calculation": "the dielectric response", "qualified_as": {"refractive index": "of the electrons alone, at long wavelengths", "birefringence": "of the electrons alone, at long wavelengths; in size"}, "notes": ["The force constants come from a coarser k-mesh than usual, and are corrected by the change that r²SCAN shows between the two."], "values": {"static permittivity": 6.66, "electronic permittivity": 2.89, "refractive index": 1.7, "birefringence": 0.0199}, "details": {"static permittivity": "a mean over directions, with 6.44 along a, 6.78 along b and 6.75 along c of the calculated Pbcn cell", "electronic permittivity": "a mean over directions, with 2.85 along a, 2.91 along b and 2.89 along c of the calculated Pbcn cell", "refractive index": "a mean over directions, with 1.69 along a, 1.71 along b and 1.7 along c of the calculated Pbcn cell"}, "vCPU_hours": 146, "longest_run": "HSE06 DFPT Γ-point phonons with their ground state (136 atoms, 2 k-points): 2.4 h on 32 vCPUs (AMD EPYC)"}, {"method": "HSE06+D3", "program": "dft", "structure_from": "HSE06+D3", "calculation": "the dielectric response", "qualified_as": {"refractive index": "of the electrons alone, at long wavelengths", "birefringence": "of the electrons alone, at long wavelengths; in size"}, "notes": ["The force constants come from a coarser k-mesh than usual, and are corrected by the change that r²SCAN shows between the two."], "caution": "Some of these results are doubtful; see the notes after them.", "values": {"static permittivity": 6.73, "electronic permittivity": 3.01, "refractive index": 1.74, "birefringence": 0.0206}, "details": {"static permittivity": "a mean over directions, with 6.66 along a, 6.83 across it in the plane of a and b, and 6.71 normal to that of the calculated P2_1/c cell", "electronic permittivity": "a mean over directions, with 3 along a, 3.02 across it in the plane of a and b, and 3.02 normal to that of the calculated P2_1/c cell", "refractive index": "a mean over directions, with 1.73 along a, 1.74 across it in the plane of a and b, and 1.74 normal to that of the calculated P2_1/c cell"}, "vCPU_hours": 151, "longest_run": "r²SCAN DFPT Γ-point phonons with their ground state (136 atoms, 9 k-points): 2.4 h on 16 vCPUs (Intel Xeon)"}]}, "without_a_value": [{"methods": ["the dielectric response, on HSEsol", "the dielectric response, on PBE0", "the dielectric response, on B3LYP", "the dielectric response, on r²SCANh", "the dielectric response, on r²SCAN0"], "why": "It ran, and gave no value of this that we count. Its report says: Permittivity: no result. This cell's response would need more memory than we allow."}], "notes_on_the_results": {"notes_on_several_methods": [{"methods": ["BLYP", "PBE", "PBEsol", "revPBE", "RPBE", "PBE+U", "HSE06"], "note": "Its relaxed structure has space group Pbcn."}, {"methods": ["PBE+D3", "revPBE+D3", "r²SCAN+D3", "HSE06+D3"], "note": "D3's coefficients change steeply with this crystal's size, which may have given it a false cell, energy, modulus or magnetic order."}]}}